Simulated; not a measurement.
{"formula": "HfNb2Ir", "space_group": "F-43m", "property": "plasma frequency and Fermi velocity", "method": {"name": "r²SCAN", "program": "The DFT code and BoltzTraP2 26.3.1", "known_error": "In our tests on 28 metals, its plasma frequencies missed the measured ones by 13% in the median and were mostly too high, most of all in the magnets Fe and FeSn, at 1.7 and 2.6 times the measured."}, "notes": ["BoltzTraP2 interpolated the bands from 256 irreducible k-points. The sums over the Fermi surface are at 300 K, without spin–orbit coupling. The plasma frequency is Drude's, unscreened. All electrons are taken to have one mean free path λ, which isn't calculated. Correlations that make electrons heavier are left out."], "values": {"plasma_frequency_eV": 4.97, "rms_fermi_velocity_1e5_m_per_s": 4.56, "resistivity_times_mean_free_path_1e-16_ohm_m2": 10.6}, "structure": {"cell": {"a": 6.518}, "sites": [["Hf", "4a", 0, 0, 0], ["Nb", "4b", 0.5, 0.5, 0.5], ["Nb", "4c", 0.25, 0.25, 0.25], ["Ir", "4d", 0.75, 0.75, 0.75]], "relaxed_in": "r²SCAN", "starting_structure": "a calculated one from the Open Quantum Materials Database"}, "ground_state": {"method": "r²SCAN", "program": "dft", "energy_above_hull_meV_per_atom": 97, "magnetic_order": "none"}, "notes_on_the_results": {"notes": ["On their own k-mesh, these sums have 0.78 states per eV and atom at the Fermi level."]}, "run_times": {"this_property": ["r²SCAN single point with band energies, 5 runs (4 atoms, 9×9×9 k-mesh): from 7 s (bands at 45 k-points) to 22 s (bands at 320 k-points) on 4 vCPUs (AMD EPYC), summing to 71 s.", "BoltzTraP2, band interpolation and Boltzmann transport, 3 runs (4 atoms, 5 bands): from 9 s (45 irreducible k-points) to 13 s (256 irreducible k-points) on 4 vCPUs (Intel Xeon), summing to 35 s.", "Together these used 7.1 vCPU-minutes."]}}